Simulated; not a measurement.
{"formula": "Li2PO2N", "space_group": "Cmc2_1", "property": "Pockels effect", "method": {"name": "r²SCAN perturbation theory for χ⁽²⁾, the Raman tensors, the Born charges and the vibrations at Γ, in a clamped cell at 0 K and at low optical frequency", "program": "The DFT code for χ⁽²⁾, the Raman tensors and the refractive indices for the vibrations, the Born charges and the clamped permittivity for the crystal's structure, with our own scripts for combining those by Veithen, Gonze and Ghosez's formula", "known_error": "In our tests on ten bulk crystals with gaps over 1.5 eV in r²SCAN, a main entry was typically 16% from the measured one and 0.6 to 1.3 times it, but three or four times off against films of AlN and GaN, and other entries were rougher."}, "notes": ["r is in Voigt's notation, with x, y and z along a, b and c. Symmetry gives the entries that aren't listed, and all change sign in the inverted crystal.", "Each largest value is over all polarisations of the light and directions of the field. The field's sense, which isn't given, is the one that makes r positive, and its parts' signs follow that.", "A field E changes the refractive index n by −n³rE/2.", "The remaining notes are on the crystal's structure and ground state.", "The gap in r²SCAN is typically 20 to 30% too narrow, by our tests."], "values": {"largest_r_pm_per_V": 0.46, "largest_n3r_pm_per_V": 2.48, "largest_n3r_over_the_permittivity_along_the_field_pm_per_V": 0.32, "of_the_largest_r": {"light_polarised": "along c", "field": "along c", "electrons_part_pm_per_V": -0.16, "ions_part_pm_per_V": 0.62, "clamped_permittivity_along_the_field": 7.73, "vibrations_that_give_most": [{"frequency_cm-1": 688, "part_pm_per_V": 0.73, "kinetic_energy": "59% on N, 24% on P and 17% on O"}, {"frequency_cm-1": 349, "part_pm_per_V": 0.59, "kinetic_energy": "84% on Li"}, {"frequency_cm-1": 456, "part_pm_per_V": -0.53, "kinetic_energy": "47% on Li, 33% on O and 13% on P"}]}, "of_the_largest_n3r_over_the_permittivity": {"light_polarised": "at θ = 19° from z and φ = 90° from x", "field": "at θ = 30° from z and φ = 90° from x", "refractive_index": 1.748, "r_pm_per_V": 0.44, "electrons_part_pm_per_V": 0.01, "ions_part_pm_per_V": 0.43, "clamped_permittivity_along_the_field": 7.21, "vibrations_that_give_most": [{"frequency_cm-1": 688, "part_pm_per_V": 0.63, "kinetic_energy": "59% on N, 24% on P and 17% on O"}, {"frequency_cm-1": 456, "part_pm_per_V": -0.43, "kinetic_energy": "47% on Li, 33% on O and 13% on P"}]}, "r_pm_per_V": {"r33": 0.46, "r23": 0.24, "r42": 0.2, "r13": -0.18, "r51": -0.1}, "electrons_parts_pm_per_V": {"r33": -0.16, "r23": 0.35, "r42": 0.32, "r13": 0.2, "r51": 0.17}, "ions_parts_pm_per_V": {"r33": 0.62, "r23": -0.11, "r42": -0.12, "r13": -0.38, "r51": -0.27}, "refractive_indices_for_light_polarised": {"along a": 1.636, "along b": 1.68, "along c": 1.757}}, "structure": {"cell": {"a": 9.012, "b": 5.384, "c": 4.701}, "sites": [["Li", "8b", 0.1663, 0.1585, 0], ["P", "4a", 0, 0.3448, 0.498], ["O", "8b", 0.1397, 0.1931, 0.4158], ["N", "4a", 0, 0.385, 0.8423]], "relaxed_in": "r²SCAN", "starting_structure": "a calculated one from the Materials Project"}, "ground_state": {"method": "r²SCAN", "program": "dft", "energy_above_hull_meV_per_atom": 0, "magnetic_order": "none"}, "notes_on_the_results": {"notes": ["The electrons' response keeps r²SCAN's own gap, which is about 6.5 eV on its k-mesh, though a mesh can miss the band edges. The cell is clamped, as above its acoustic resonances, so the part that a piezoelectric strain adds is left out.", "The product n³r is largest for about the same light and field as r.", "The structure was relaxed with older ones. The vibrations and the Born charges have the older ones too."]}, "run_times": {"this_property": ["r²SCAN DFPT Γ-point phonons, permittivity and Born charges with their ground state (12 atoms, 96 k-points, further k-points of its own for the field's response): 19 s on 16 vCPUs (AMD EPYC).", "r²SCAN DFPT Raman tensors and χ⁽²⁾ with their ground state (12 atoms, 36 k-points, further k-points of its own for the field's response): 64 s on 16 vCPUs (Intel Xeon).", "Together these used 22 vCPU-minutes."]}}